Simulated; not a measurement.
{"formula": "YNi4Pd", "space_group": "F-43m", "property": "optical response and colour of a metal", "method": {"name": "r²SCAN", "program": "dft", "known_error": "In our tests on 21 metals, its reflectance near 633 nm missed the measured one by 4 percentage points in the median, but by 19 to 28 in copper, TiN and AuAl₂, and in an earlier test by 38 in VN."}, "notes": ["The spectrum is that of independent particles, without local fields or spin–orbit coupling. The free electrons' damping isn't calculated, but taken as 0.1 eV. The transitions between bands are smeared by 0.1 eV, and their lifetimes, which would smooth peaks and dips, are left out.", "A reflectance is a flat surface's at normal incidence, and the colour is that of its mirror reflection in daylight. They and ε are means over polarisations. The film is free-standing and has that mean ε, and the sunlight is AM1.5G. The sphere is far smaller than the wavelength, and a value for a range is a mean over photon energy.", "These are the figures of the magnetic order that is given, and can change much with that order. The plasma energy and colour can be far off if the moments are false.", "The lowest plasmon is taken as the first energy at which ε₁ rises through zero with an ε₂ under 2, or under 5 if that zero is sharp. The strongest peak of energy loss can lie far higher. Over 8 eV ε₁ often grazes zero, so the plasmon can be many eV wide, and another zero could have counted. Its energy hasn't been tested against measurement.", "The remaining notes are on the crystal's structure and ground state.", "r²SCAN can give a metal moments that are too large, or that the real one lacks, and can choose the wrong order."], "values": {"unscreened_plasma_energy_of_free_electrons_eV": 3.24, "lowest_plasmon_eV": 8.98, "interband_onset_eV": null, "reflectance_percent": {"450 nm": 58, "550 nm": 61, "633 nm": 62, "650 nm": 63}, "permittivity_at_633_nm": {"ε1": -7.7, "ε2": 21}, "interband_ε2": {"0.5 eV": 73, "0.75 eV": 52, "1 eV": 54, "1.25 eV": 41, "1.5 eV": 34, "2 eV": 21, "3 eV": 10, "5 eV": 7.6}, "plasmonic_quality_−ε1/ε2_at_633_nm": 0.36, "colour_CIELAB": {"L*": 82, "a*": 0, "b*": 3, "C*": 3}, "sunlight_absorbed_by_an_opaque_piece_percent": 36, "daylight_through_a_10_nm_film_percent": 23, "absorption_of_a_small_sphere_in_water_um2_per_um3": {"400 to 700 nm": 18, "700 to 1350 nm": 3.9}, "mean_interband_ε2_from_800_to_2500_nm": 49}, "structure": {"cell": {"a": 6.88}, "sites": [["Y", "4a", 0, 0, 0], ["Ni", "16e", 0.6237, 0.6237, 0.6237], ["Pd", "4c", 0.25, 0.25, 0.25]], "relaxed_in": "r²SCAN", "starting_structure": "a calculated one from the Open Quantum Materials Database"}, "ground_state": {"method": "r²SCAN", "program": "dft", "energy_above_hull_meV_per_atom": 84, "magnetic_order": "ferromagnetic"}, "notes_on_the_results": {"notes": ["The mean ε₁ first rises through zero at 0.78 eV, but with an ε₂ of 53 that is too damped to count as a plasmon. The lowest zero that is sharp, or has little loss, is the plasmon at 8.98 eV.", "Up to 8 eV, the mean ε₂ of the transitions between bands has a local peak of 9.4 at 4.2 eV. It is already over 1 at 0.3 eV, the lowest energy that is looked at, so no onset is given. A clear window, in which it stays under 1 just above the plasmon, is looked for only where the plasmon lies under 5 eV.", "The absorption of a small sphere of it in water has no strong, clear peak between 0.5 and 5 eV, but rises to 66 μm² per μm³ by 5 eV. The sphere's plasmon needs ε₁ near −3.5 and a small ε₂."]}, "run_times": {"this_property": ["r²SCAN single point with independent-particle optics (6 atoms, 10×10×10 k-mesh, 108 bands, k·p interpolation between the k-points, spin-polarised): 2.1 min on 4 vCPUs (Intel Xeon)."]}}